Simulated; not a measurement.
{"formula": "Sr2IrZn", "space_group": "Amm2", "property": "orbital make-up of the electronic states", "method": {"name": "r²SCAN, with Löwdin's projections of the states", "program": "our DFT code", "known_error": "In our tests on 61 crystals, our DFT code and VASP agreed within 0.05 eV on a centre and 1 point on a share nine times in ten, but another choice of orbitals often changes a share by 10 to 60% of itself, and typically moves a centre by 0.1 eV, or by 0.3 for an early metal's d and 0.7 for a metal's p."}, "notes": ["Our DFT code projects the states on free atoms' orbitals, made orthogonal by Löwdin's method, and our own script averages over energy, so counts and shares are approximate.", "A shell's centre is the mean energy of the middle 80% of its filled states, over all its element's atoms, and its marks are the means around their 10% and 90% points. Its count includes its share of the bonds, so a formally empty shell has one too.", "In our tests against measurement (in arXiv:1505.05245 and arXiv:2007.11150), r²SCAN put the d states of Zn and Cd 1.6 to 3.2 eV too high.", "Energies are from the Fermi level, and states are counted down to −12 eV, or −17 for Zn 3d. A shell may have gaps between its marks, so its centre is a mean and needn't be a level. Weight in a distant band can pull a mark far out, and the centre too.", "Densities of states are of both spins, and are converged to about 5%, except beside narrow peaks and in dips. Those at the Fermi level are averaged over about 0.1 eV, so beside a steep edge they take in its tail.", "The rest of the states lies in shells that aren't named, such as most elements' outer s, or in no orbital, as between the atoms. Most metals' empty p shells aren't projected on, so their neighbours' counts and shares take in part of that weight.", "The empty d shell of Sr is projected on for the shares, and not for the counts.", "The d shell of Sr is wide enough to take in part of the neighbours' states, so its weight at the Fermi level can be too high.", "These states are calculated without spin–orbit coupling, which would split Ir 5d."], "caution": "The crystal's structure or ground state is in some doubt; see the notes after the results.", "values": {"filled_shells": {"Ir 5d": {"electrons_per_atom": 8.8, "centre_eV": -1.77, "lower_mark_eV": -2.7, "upper_mark_eV": -1.0}, "Zn 3d": {"electrons_per_atom": 10.0, "centre_eV": -7.31, "lower_mark_eV": -7.4, "upper_mark_eV": -7.2}}, "states_at_the_fermi_level_per_eV_per_atom": 0.43, "mean_states_per_eV_per_atom_in_ranges_from_the_fermi_level": {"−1.5 to 0 eV": 0.74, "−0.3 to 0 eV": 0.45, "0 to 0.3 eV": 0.47, "0 to 1.5 eV": 0.68}, "shares_at_the_fermi_level_percent": {"Sr 4d": 39, "Ir 5d": 23, "Zn 3d": 1, "the rest": 38}, "states_at_the_fermi_level_per_eV_per_atom_of_its_element": {"Sr 4d": 0.34, "Ir 5d": 0.39, "Zn 3d": 0.009}}, "structure": {"cell": {"a": 4.397, "b": 4.55, "c": 11.13}, "sites": [["Sr", "2a", 0, 0, 0], ["Sr", "2b", 0.5, 0, 0.2827], ["Ir", "2a", 0, 0, 0.6934], ["Zn", "2b", 0.5, 0, 0.5902]], "relaxed_in": "r²SCAN", "starting_structure": "a calculated one from the Alexandria database"}, "ground_state": {"method": "r²SCAN", "program": "our DFT code", "energy_above_hull_meV_per_atom": 51, "magnetic_order": "none"}, "notes_on_the_results": {"notes": ["Within 1.5 eV of the Fermi level the density of states, per eV and atom and averaged over about 0.1 eV, is highest (2.06) at the lower end of that range. Within 1.5 eV of the Fermi level it is lowest (0.22) at −0.60 eV.", "The remaining notes are on the crystal's structure and ground state.", "The crystal lies 51 meV per atom above another structure of this formula, one from OQMD in space group R3m."]}, "run_times": {"this_property": ["Our DFT code, r²SCAN single point with density of states, 2 runs (4 atoms, 648 k-points, 3,840-point k-mesh for the density of states): 21 to 24 s each on 16 vCPUs (AMD EPYC).", "Of these, the runs added for the analysis of the shells (methods run: r²SCAN) used 6.4 vCPU-minutes.", "Of these, the runs added for the analysis of the Fermi level (methods run: r²SCAN) used 5.6 vCPU-minutes.", "A calculation may also rest on runs that weren't added for it."]}}